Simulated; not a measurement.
{"series": "F on the dangling bonds in a stack of HfO₂/SiO₂ on Si(001)", "what_changes": "the site", "about": "These values are gathered from the members' own records, and the series may have further members that aren't given here. A pair of members is compared in the methods that have both. The methods disagree on it if two put it in opposite orders, each by more than any stated margin, and it's otherwise too close to tell if one is within that margin. Signs are counted likewise. A percentage is null where the mean size is within the margin. Agreement between methods doesn't show that they're right.", "quantities": [{"quantity": "the binding energy against the free atoms or radicals, in eV, with the Fermi level at mid-gap in Si", "methods_and_checks": ["Plane-wave PAW DFT, with waves that fade out about a cutoff of 510 eV and end at 561, the one k-point (¼, ¼, ¼) and 0.01 eV of Gaussian smearing. The meta-GGA r²SCAN and the screened hybrid HSE06 each relaxed all the atoms, at a fixed lattice. The learned potential PET-MAD proposed the forms. Each defect is in its lowest held charge, and a group such as OH is whole unless a note says otherwise. A layer's band edges are calculated apart, in the same functional on a k-mesh, and lined up by the potential at its inner atoms. They are the bulk material's, and lack a thin layer's confinement, though a monolayer's are those of the lone sheet. A crystal's have r²SCAN's shift from spin–orbit coupling, which nothing else has, and a glass's lie in the tails of its bands. Against 10 measured activation energies of H₂'s reaction with dangling bonds and of the H's loss, with zero-point terms, HSE06 was 0.35 eV off on average (16% of their size). That missed our marks, but beat predicting no change between like cases. The others' mean misses were: HISS 0.36 eV (17%), r²SCAN 0.39 eV (18%). At the Si and Ge of a channel, its barriers counted from H₂ in the gas were on average 0.33 eV too low (21%), and its energies to free an H atom 0.48 eV too high (18%). Some of the measured barriers count from H₂ dissolved in the oxide, which could move that first error by 0.1 eV (6%) either way. Those are all in Si, SiGe, SiC or SiO₂, and no other material's, passivant's or step's energy was checked. r²SCAN's anharmonic X–H stretches were on average 2.6% from 12 measured ones, some of them on free surfaces. That failed our check, as it did no better between like cases than predicting no change. Against 10 measured levels of dangling bonds at Si and SiC under SiO₂, HSE06 was 0.58 eV off on average (28% of the gap). That failed our check, as it did no better between like cases than predicting no change. On Si its +1/0 levels were on average 0.31 eV too low (28%), and its 0/−1 levels 0.13 eV too high (12%). On SiC those of a C adatom over a second-layer C, which may not be the measured centre, were 2.01 eV too high (62%). Against 46 measured levels of main-group defects in bulk crystals, placed in the middle of such stacks' channels, HSE06 gave a value for 43, and was 0.13 eV off on average (7% of the gap). That missed our marks, but beat predicting no change between like cases. Against 24 measured levels of transition metals placed likewise, HSE06 was 0.18 eV off on average (13% of the gap). That passed our check. Against 9 measured levels in insulators, which are less surely assigned, HSE06 gave a value for 7, and was 0.54 eV off on average (8% of the insulator's calculated gap), mostly too low. That missed our marks, but beat predicting no change between like cases. Against 36 measured valence offsets at insulators, HSE06 was 0.73 eV off on average (36% of their size), mostly too low. That missed our marks, but beat predicting no change between like cases. HSE06's isotropic hyperfine couplings were a median of 22% from 9 measured ones. That missed our marks, but beat predicting no change between like cases. For HfO₂/SiO₂ on Si(001), the HSE06 barrier for holes from Si into amorphous SiO₂, as a mean over its interfaces, is 0.61 eV (14%) under the median of 4 laboratories' measurements. For HfO₂/SiO₂ on Si(001), the HSE06 barrier for holes from amorphous HfO₂ into amorphous SiO₂, as a mean over its interfaces, is 0.54 eV (53%) under the median of 2 laboratories' measurements. For HfO₂/SiO₂ on Si(001), the HSE06 barrier for electrons from the valence edge of Si into amorphous SiO₂, as a mean over its interfaces, is 0.63 eV (15%) under the median of 2 laboratories' measurements. "], "members": [{"member": "a dangling bond on Si, backed by three Si, at H104, 0.6 Å into the Si from interface 1, the upper (001) face of Si under SiO₂", "note": "The stack was built round an H atom at this site, so a larger passivant may have less room than one that was there as the insulator grew.", "HSE06": 5.66, "HISS": 5.76, "r²SCAN": 5.77}, {"member": "a dangling bond on Si, backed by two Si and one O, at H102, 0.6 Å into the Si from interface 1, the upper (001) face of Si under SiO₂", "note": "The stack was built round an H atom at this site, so a larger passivant may have less room than one that was there as the insulator grew.", "HSE06": 5.97, "HISS": 6.09, "r²SCAN": 6.14}, {"member": "a dangling bond on Si, backed by two Si and one O, at H114, 0.5 Å into the Si from interface 4, the lower (001) face of Si under SiO₂", "note": "The stack was built round an H atom at this site, so a larger passivant may have less room than one that was there as the insulator grew.", "HSE06": 6.23, "HISS": 6.35, "r²SCAN": 6.36}], "agreement": {"margin": 0.05, "all methods": {"on_each_member's_sign": {"agree": 3, "disagree": 0}, "on_each_pair's_order": {"agree": 3, "disagree": 0}}, "HISS against HSE06": {"on_each_member's_sign": {"agree": 3, "disagree": 0}, "on_each_pair's_order": {"agree": 3, "disagree": 0}, "mean_difference": 0.113, "mean_absolute_difference_as_percent_of_the_mean_size": 1.9, "mean_absolute_difference_in_changes_between_members_as_percent_of_their_mean_size": 3.5}, "r²SCAN against HSE06": {"on_each_member's_sign": {"agree": 3, "disagree": 0}, "on_each_pair's_order": {"agree": 3, "disagree": 0}, "mean_difference": 0.137, "mean_absolute_difference_as_percent_of_the_mean_size": 2.3, "mean_absolute_difference_in_changes_between_members_as_percent_of_their_mean_size": 10.5}}}, {"quantity": "the energy that passivation takes up, in eV, with atoms exchanged with their elements and the Fermi level at mid-gap in Si", "methods_and_checks": ["Plane-wave PAW DFT, with waves that fade out about a cutoff of 510 eV and end at 561, the one k-point (¼, ¼, ¼) and 0.01 eV of Gaussian smearing. The meta-GGA r²SCAN and the screened hybrid HSE06 each relaxed all the atoms, at a fixed lattice. The learned potential PET-MAD proposed the forms. Each defect is in its lowest held charge, and a group such as OH is whole unless a note says otherwise. A layer's band edges are calculated apart, in the same functional on a k-mesh, and lined up by the potential at its inner atoms. They are the bulk material's, and lack a thin layer's confinement, though a monolayer's are those of the lone sheet. A crystal's have r²SCAN's shift from spin–orbit coupling, which nothing else has, and a glass's lie in the tails of its bands. Against 10 measured activation energies of H₂'s reaction with dangling bonds and of the H's loss, with zero-point terms, HSE06 was 0.35 eV off on average (16% of their size). That missed our marks, but beat predicting no change between like cases. The others' mean misses were: HISS 0.36 eV (17%), r²SCAN 0.39 eV (18%). At the Si and Ge of a channel, its barriers counted from H₂ in the gas were on average 0.33 eV too low (21%), and its energies to free an H atom 0.48 eV too high (18%). Some of the measured barriers count from H₂ dissolved in the oxide, which could move that first error by 0.1 eV (6%) either way. Those are all in Si, SiGe, SiC or SiO₂, and no other material's, passivant's or step's energy was checked. r²SCAN's anharmonic X–H stretches were on average 2.6% from 12 measured ones, some of them on free surfaces. That failed our check, as it did no better between like cases than predicting no change. Against 10 measured levels of dangling bonds at Si and SiC under SiO₂, HSE06 was 0.58 eV off on average (28% of the gap). That failed our check, as it did no better between like cases than predicting no change. On Si its +1/0 levels were on average 0.31 eV too low (28%), and its 0/−1 levels 0.13 eV too high (12%). On SiC those of a C adatom over a second-layer C, which may not be the measured centre, were 2.01 eV too high (62%). Against 46 measured levels of main-group defects in bulk crystals, placed in the middle of such stacks' channels, HSE06 gave a value for 43, and was 0.13 eV off on average (7% of the gap). That missed our marks, but beat predicting no change between like cases. Against 24 measured levels of transition metals placed likewise, HSE06 was 0.18 eV off on average (13% of the gap). That passed our check. Against 9 measured levels in insulators, which are less surely assigned, HSE06 gave a value for 7, and was 0.54 eV off on average (8% of the insulator's calculated gap), mostly too low. That missed our marks, but beat predicting no change between like cases. Against 36 measured valence offsets at insulators, HSE06 was 0.73 eV off on average (36% of their size), mostly too low. That missed our marks, but beat predicting no change between like cases. HSE06's isotropic hyperfine couplings were a median of 22% from 9 measured ones. That missed our marks, but beat predicting no change between like cases. For HfO₂/SiO₂ on Si(001), the HSE06 barrier for holes from Si into amorphous SiO₂, as a mean over its interfaces, is 0.61 eV (14%) under the median of 4 laboratories' measurements. For HfO₂/SiO₂ on Si(001), the HSE06 barrier for holes from amorphous HfO₂ into amorphous SiO₂, as a mean over its interfaces, is 0.54 eV (53%) under the median of 2 laboratories' measurements. For HfO₂/SiO₂ on Si(001), the HSE06 barrier for electrons from the valence edge of Si into amorphous SiO₂, as a mean over its interfaces, is 0.63 eV (15%) under the median of 2 laboratories' measurements. "], "members": [{"member": "a dangling bond on Si, backed by three Si, at H104, 0.6 Å into the Si from interface 1, the upper (001) face of Si under SiO₂", "note": "The stack was built round an H atom at this site, so a larger passivant may have less room than one that was there as the insulator grew.", "HSE06": -4.88, "HISS": -5.11, "r²SCAN": -4.91}, {"member": "a dangling bond on Si, backed by two Si and one O, at H102, 0.6 Å into the Si from interface 1, the upper (001) face of Si under SiO₂", "note": "The stack was built round an H atom at this site, so a larger passivant may have less room than one that was there as the insulator grew.", "HSE06": -5.19, "HISS": -5.44, "r²SCAN": -5.28}, {"member": "a dangling bond on Si, backed by two Si and one O, at H114, 0.5 Å into the Si from interface 4, the lower (001) face of Si under SiO₂", "note": "The stack was built round an H atom at this site, so a larger passivant may have less room than one that was there as the insulator grew.", "HSE06": -5.45, "HISS": -5.7, "r²SCAN": -5.5}], "agreement": {"margin": 0.05, "all methods": {"on_each_member's_sign": {"agree": 3, "disagree": 0}, "on_each_pair's_order": {"agree": 3, "disagree": 0}}, "HISS against HSE06": {"on_each_member's_sign": {"agree": 3, "disagree": 0}, "on_each_pair's_order": {"agree": 3, "disagree": 0}, "mean_difference": -0.243, "mean_absolute_difference_as_percent_of_the_mean_size": 4.7, "mean_absolute_difference_in_changes_between_members_as_percent_of_their_mean_size": 3.5}, "r²SCAN against HSE06": {"on_each_member's_sign": {"agree": 3, "disagree": 0}, "on_each_pair's_order": {"agree": 3, "disagree": 0}, "mean_difference": -0.0567, "mean_absolute_difference_as_percent_of_the_mean_size": 1.1, "mean_absolute_difference_in_changes_between_members_as_percent_of_their_mean_size": 10.5}}}]}